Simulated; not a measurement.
{"formula": "Sc4Pd2Cu", "space_group": "R-3m", "property": "electric field gradients and quadrupole couplings", "method": {"name": "r²SCAN", "program": "our DFT code", "known_error": "In our tests on 74 crystals, 83 quadrupole couplings of various elements lay typically 10% from the measured ones, and within 25% four times in five, though small ones can be far off."}, "notes": ["The gradients are for atoms at rest. Vzz is the tensor's principal value of largest size. A coupling is the size of eQVzz/h, for the isotope's tabulated quadrupole moment Q (Stone, IAEA, INDC(NDS)-0833, 2021). A site's number counts its element's sites in the structure's order.", "The gradient at Pd is what is left of large parts that cancel. In our repeats of gradients over 0.3 × 10²¹ V/m² that passed our other checks, our DFT code's and VASP's sizes differed by over a quarter at 3 of 36 sites of Pd and 12 of 55 of Pt."], "caution": "Some of these results are doubtful; see the notes after them.", "values": {"sites": {"Sc1": {"Vzz_1e21_V_per_m2": -2.67, "asymmetry": 0.0, "isotope": "45Sc", "quadrupole_coupling_size_MHz": 14.2, "highest_NQR_line_MHz": 3.05}, "Sc2": {"Vzz_1e21_V_per_m2": 2.63, "asymmetry": 0.0, "isotope": "45Sc", "quadrupole_coupling_size_MHz": 14.0, "highest_NQR_line_MHz": 3.0}, "Pd": {"Vzz_1e21_V_per_m2": 0.47, "asymmetry": 0.0, "isotope": "105Pd", "quadrupole_coupling_size_MHz": 7.44, "highest_NQR_line_MHz": 2.23}, "Cu": {"Vzz_1e21_V_per_m2": 0.22, "asymmetry": 0.0, "Vzz_axis": "along c (towards a neighbouring Sc)", "isotope": "63Cu", "quadrupole_coupling_size_MHz": 1.18, "highest_NQR_line_MHz": 0.59}}}, "structure": {"cell": {"a": 4.603, "c": 22.331}, "sites": [["Sc", "6c", 0, 0, 0.1265], ["Sc", "6c", 0, 0, 0.3773], ["Pd", "6c", 0, 0, 0.2525], ["Cu", "3a", 0, 0, 0]], "relaxed_in": "r²SCAN", "starting_structure": "a calculated one from the Alexandria database"}, "ground_state": {"method": "r²SCAN", "program": "our DFT code", "energy_above_hull_meV_per_atom": 78, "magnetic_order": "none"}, "notes_on_the_results": {"notes": ["At Cu, a coarser mesh of k-points changes the gradient by 16%.", "By Löwdin's projections, Cu's d orbitals hold 9.69 electrons, and dxy + dx²−y² − (dxz + dyz)/2 − dz² is 0.00, with z along the axis of Vzz. These counts move charge from anions to cations, so they compare only between sites with like neighbours, and to about 0.03 electron. A positive imbalance makes Vzz more positive, but uneven p orbitals, which aren't counted, often outweigh it.", "At Sc1, Sc2 and Pd, a coarser mesh of k-points may change the gradient by up to a quarter, or by 0.04 × 10²¹ V/m² where it is small."]}, "run_times": {"this_property": ["Our DFT code, r²SCAN single point with electric field gradients (7 atoms, 2,916 k-points): 29 s on 16 vCPUs (Intel Xeon).", "Our DFT code, r²SCAN single point with electric field gradients (7 atoms, 1,372 k-points): 58 s on 4 vCPUs (Intel Xeon).", "Our DFT code, r²SCAN single point (7 atoms, 864 k-points): 66 s on 4 vCPUs (Intel Xeon).", "Together these used 16 vCPU-minutes."]}}